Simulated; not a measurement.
{"formula": "LiBaB9O15", "space_group": "R-3c", "property": "relaxed structure and ground state", "method": {"name": "r²SCAN+D4", "program": "dft", "in_general": "The crystal is relaxed with density functional theory in a plane-wave PAW code, using r²SCAN+D4, with spin. That is r²SCAN, a meta-GGA functional, with the D4 correction for dispersion forces. DFT starts from a learned potential's guess (PET-MAD or PET-OMat) where that lies near the starting structure, and from the starting structure too where the guess goes far. A few collinear magnetic orders are tried wherever a moment survives, and the relaxation keeps the starting symmetry unless such an order lowers it. All this is at 0 K, for perfectly ordered crystals, without zero-point energy, spin–orbit coupling or a Hubbard U. D4 adds an attraction between pairs of atoms, whose strength goes by their elements, their numbers of neighbours and their estimated charges, and a term for triples. For many elements the pairs' strength can change abruptly with the number of neighbours, which put steps of up to 40 meV per atom in the energies of their measured crystals as we scaled the cells. Such steps turned up with Be, Na, Mg, K, Ca, Cr, Mn, Fe, Co, Ni, Rb, Sr, Tc, Ru, Pd, In, Sn, Cs, Ba, Eu, Re, Os, Tl and Pb, though seldom with some of them. Smaller ones, of up to about 7 meV per atom, also turned up with some of the other elements, most often Mo and W."}, "notes": ["The dispersion term of r²SCAN+D4 can change abruptly with an atom's number of neighbours. As we scaled measured crystals' cells, this put steps of up to 10 meV per atom in the energies of some with Ba. We didn't check this crystal or its elements' references for such a step. One could make its cell and energy wrong."], "values": {"volume_Å3_per_atom": 11.4, "density_g_per_cm3": 2.7, "formation_energy_eV_per_atom": -2.719, "band_gap_eV": 6.25, "least_direct_gap_eV": 6.25, "magnetic_order": "none"}, "structure": {"cell": {"a": 10.985, "c": 17.016}, "sites": [["Li", "6a", 0, 0, 0.25], ["Ba", "6b", 0, 0, 0], ["B", "18e", 0.4306, 0, 0.25], ["B", "36f", 0.0646, 0.2679, 0.1884], ["O", "18e", 0.1719, 0, 0.25], ["O", "36f", 0.0156, 0.2692, 0.973], ["O", "36f", 0.1068, 0.552, 0.7931]], "relaxed_in": "r²SCAN+D4", "starting_structure": "a measured one from the Crystallography Open Database", "before_relaxation": {"space_group": "R-3c", "cell": {"a": 10.964, "c": 17.033}, "sites": [["Li", "6a", 0, 0, 0.25], ["Ba", "6b", 0, 0, 0], ["B", "18e", 0.4306, 0, 0.25], ["B", "36f", 0.0646, 0.268, 0.1887], ["O", "18e", 0.1716, 0, 0.25], ["O", "36f", 0.016, 0.2688, 0.9725], ["O", "36f", 0.1067, 0.5514, 0.7933]]}}, "measured": ["The calculation began from the structure of COD 4336051 (Wu et al., Inorganic Chemistry, 2013, doi:10.1021/ic4015465)."], "notes_on_the_results": {"notes": ["Relaxed LiBaB₉O₁₅: space group R-3c, 52 atoms in the primitive cell, 11.40 Å³ per atom, 2.70 g/cm³", "Neighbours: Li has 3 O at 1.89 Å [LiO₃ trigonal plane]. Ba has 12 O (6 at 2.91 and 6 at 3.05 Å). B1 has 4 O (2 at 1.46 and 2 at 1.47 Å). B2 has 3 O (2 at 1.35 and 1 at 1.40 Å). O1 has 2 B at 1.40 Å (120° apart) and 1 Li at 1.89 Å. O2 and O3 have 2 B at 1.35 to 1.47 Å (119 to 122° apart) and 1 Ba at 2.91 to 3.05 Å.", "Formation energy: −2.719 eV per atom, from bcc Li (space group Im-3m), bcc Ba (space group Im-3m), α-rhombohedral B (space group R-3m) and O₂ molecules.", "Magnetism: no moments survive from a start with parallel spins.", "Band gap (r²SCAN+D4): 6.25 eV, direct, at Γ."]}, "run_times": {"this_calculation": ["The learned potential PET-MAD, first guess at the structure, which DFT may not use (52 atoms): 15 s on 4 vCPUs (AMD EPYC).", "r²SCAN+D4 single point, 2 runs (52 atoms): 16 s (3×3×3 k-mesh, spin-polarised) and 27 s (80 k-points) on 16 vCPUs (Intel Xeon).", "r²SCAN+D4 relaxation (52 atoms, 3×3×3 k-mesh, 6 steps): 10 s on 16 vCPUs (AMD EPYC).", "r²SCAN+D4 single point with band energies, 2 runs (52 atoms, 3×3×3 k-mesh): 7 s (bands at 3 k-points) and 14 s (bands at 27 k-points) on 16 vCPUs (AMD EPYC).", "Together these used 21 vCPU-minutes."]}}